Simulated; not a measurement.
{"formula": "Bi4SnTe7", "space_group": "P-3m1", "property": "point defect", "of": {"defect": "Bi vacancy", "site": ["Bi", "2d", "1/3", "2/3", 0.159]}, "method": {"name": "r²SCAN+rVV10 supercell at one k-point, searched from several starting structures in PBEsol, corrected for its size, and set against HSE06's band edges", "program": "VASP 6.6.1, with our DFT code for the band edges and the permittivity, and pydefect 0.10.1 for the correction", "known_error": "This sort of defect wasn't checked systematically, but donors' levels deeper than 0.1 eV were 0.4 eV from measured ones on average, and anion vacancies' 0.6 eV; formation energies were 0.5 eV off for Schottky and Frenkel pairs, nearly all in halides, and a like calculation of neutral oxygen vacancies was 0.8 eV off."}, "notes": ["At a charge of −1 or above, the vacancy's holes can bond the anions around it in many ways. So further starting structures brought those anions together, or moved one towards the empty site. The most promising new structures, if any, were also relaxed in r²SCAN+rVV10, and count where it finds them clearly lower. A still lower one isn't ruled out.", "The remaining notes are on the crystal's structure and ground state.", "Without spin–orbit coupling, the gap in r²SCAN+rVV10 of a compound of Pb, Bi or Po can be far wider than the real one, as it is in PbTe and Bi₂Te₃.", "With spin–orbit coupling a gap in r²SCAN+rVV10 is usually too narrow, so it needn't be nearer the real one than the gap without."], "caution": "Some of these results are doubtful; see the notes after them.", "structure": {"cell": {"a": 4.407, "c": 24.574}, "sites": [["Bi", "2d", "1/3", "2/3", 0.159], ["Bi", "2d", "1/3", "2/3", 0.4172], ["Sn", "1a", 0, 0, 0], ["Te", "1b", 0, 0, 0.5], ["Te", "2c", 0, 0, 0.2281], ["Te", "2d", "1/3", "2/3", 0.6523], ["Te", "2d", "1/3", "2/3", 0.9246]], "relaxed_in": "r²SCAN+rVV10", "starting_structure": "a calculated one from the Materials Project"}, "values": {"host_band_gap_eV": 0.81, "stable_charges": [1, -3], "transition_levels": [{"charges": "+1/-3", "above_valence_band_eV": 0.15, "below_conduction_band_eV": 0.66}], "formation_energy_with_fermi_level_at_valence_band_top_eV": {"+1": 0.9, "-3": 1.5}, "formation_energy_with_fermi_level_in_mid_gap_eV": 0.28, "growth_for_these_energies": {"favours_the_defect": "most", "chemical_potentials_from_elements_at_0_K_eV": {"Bi": -0.67}, "in_equilibrium_with": ["elemental Te", "solid Bi₆SnTe₁₀ (structure by analogy)", "solid Bi₂SnTe₄ from the Materials Project"]}, "opposite_growth": {"chemical_potentials_from_elements_at_0_K_eV": {"Bi": -0.03}, "in_equilibrium_with": ["solid Bi₆SnTe₁₀ (structure by analogy)", "solid Bi₂SnTe₄ from the Materials Project", "solid Bi₄Te₃ from the Materials Project"], "adds_to_formation_energy_eV": 0.64}}, "ground_state": {"method": "r²SCAN+rVV10", "program": "our DFT code", "energy_above_hull_meV_per_atom": 1, "magnetic_order": "none"}, "notes_on_the_results": {"notes": ["Charges from +1 to −3 were calculated, in a supercell of 84 atoms whose images lie 11.7 Å apart. There, at one mean-value k-point, away from Γ, VASP relaxed 23 defect structures with PBEsol, and then, with r²SCAN+rVV10, the best at each charge that the defect held. A relaxation stops, often at its first step in the second functional, once it is predicted to gain under 4 meV more in the first or 8 meV in the second, and that gain is counted. One that runs out of steps may have up to 50 meV left. The size correction (after Kumagai and Oba) uses a static permittivity taken as 29 to 148 by axis. In our DFT code's perturbation theory with r²SCAN a polar vibration is too near zero in frequency to fix the permittivity, and that vibration is taken as real and very soft. Of two sites it is on the one that is lowest at a charge of −3, by 0.29 eV in PBEsol. Its other charges were started only there, and on another site its levels may differ.", "Aligned by the mean electrostatic potential, HSE06's valence-band top lies 0.14 eV below r²SCAN+rVV10's, and its conduction-band bottom 0.02 eV above r²SCAN+rVV10's, whose gap is 0.66 eV with the supercell's settings. Spin–orbit coupling is left out, and may narrow that gap by up to about 1 eV. Unless it is said below, a deep level stays put while those edges move, so its depth changes by that edge's shift.", "The level (+1/−3) takes more than one electron at once (negative U), and there the charge 0 lies 0.44 eV higher by a hydrogen-like estimate, −1 lies 0.29 eV higher by a hydrogen-like estimate and −2 lies 0.14 eV higher by a hydrogen-like estimate.", "At a charge of −3, its 6 nearest Te (at first 3.06 to 3.27 Å away) move about 0.05 Å inwards. At a charge of +1, one Te atom nearby moves 2.7 Å, into the empty site, and then has 4 Te at 2.91 to 3.26 Å.", "At a charge of −1 it or the atoms near it can rearrange, but the best such structure that was found misses being stable by 0.58 eV where it comes nearest: one Te atom nearby moves 1.2 Å towards the site, and then has 1 Te at 2.95 Å and 2 Bi at 3.06 to 3.15 Å, while one other Te atom moves 0.6 Å towards the site.", "These energies put the crystal 1 meV per atom above its competing phases of other formulas, which is within the functional's error, so it is taken as level with them, which narrows the chemical potentials' range or fixes them.", "With the Fermi level less than 0.31 eV below the conduction-band bottom its energy is below zero, so it would form until it had pushed the Fermi level back.", "At a charge of +1 it has in effect become Te on Bi's site beside a vacancy of Te. No barrier to that change was calculated, so a plain vacancy may persist, with other levels. Only the nearest neighbours are listed, so longer bonds may be left out.", "The remaining notes are on the crystal's structure and ground state.", "Spin–orbit coupling takes the ground state's density of states at the Fermi level from 0.00 to 0.03 per eV per atom."]}, "run_times": {"this_property": ["Our DFT code, r²SCAN single point, 2 runs (12 atoms): 9 s (25 k-points) and 14 s (144 k-points) on 4 vCPUs (AMD EPYC).", "Our DFT code, r²SCAN single point with band energies (12 atoms, 98 k-points, bands at 39 k-points): 11 s on 16 vCPUs (AMD EPYC).", "Our DFT code, r²SCAN single point with band energies, 2 runs (12 atoms, 98 k-points): 14 s (bands at 3 k-points) and 14 s (bands at 4 k-points) on 4 vCPUs (AMD EPYC).", "Our DFT code, HSE06 single point with band energies (12 atoms, 36 k-points, bands at 5 k-points): 2.5 min on 16 vCPUs (AMD EPYC).", "Our DFT code, r²SCAN DFPT Γ-point phonons, permittivity and Born charges with their ground state (12 atoms, 144 k-points, 288-point k-mesh for the density and further k-points of its own for the field's response): 5.6 min on 16 vCPUs (AMD EPYC).", "pydefect, finite-size charge corrections, 25 runs: 2 to 4 s each on 4 vCPUs, summing to 66 s.", "Its runs, timed or not, include those on the perfect crystal, and any on an element, but not those behind its hull of competing phases."]}}